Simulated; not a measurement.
{"formula": "Sc6Au5In", "space_group": "Immm", "property": "electric field gradients and quadrupole couplings", "method": {"name": "r²SCAN", "program": "dft", "known_error": "These runs use's own PAW data, which differ from the ground state's."}, "notes": ["The gradients are for atoms at rest. Vzz is the tensor's principal value of largest size. A coupling is the size of eQVzz/h, for the isotope's tabulated quadrupole moment Q (Stone, IAEA, INDC(NDS)-0833, 2021). A site's number counts its element's sites in the structure's order.", "Spin–orbit coupling is left out, which can move the gradients at and beside Au and In. In our tests it moved some heavy elements' by next to nothing, and Bi's in Bi₂Se₃ by over half."], "caution": "Some of these results are doubtful; see the notes after them.", "structure": {"cell": {"a": 4.801, "b": 6.846, "c": 14.488}, "sites": [["Sc", "4g", 0, 0.2352, 0], ["Sc", "8l", 0, 0.2558, 0.3283], ["Au", "2b", 0, 0.5, 0.5], ["Au", "4i", 0, 0, 0.1684], ["Au", "4j", 0.5, 0, 0.3477], ["In", "2c", 0.5, 0.5, 0]], "relaxed_in": "r²SCAN", "starting_structure": "a calculated one from the Alexandria database"}, "values": {"sites": {"Sc1": {"Vzz_1e21_V_per_m2": 0.69, "asymmetry": 0.88, "isotope": "45Sc", "quadrupole_coupling_size_MHz": 3.66, "highest_NQR_line_MHz": 0.719}, "Sc2": {"Vzz_1e21_V_per_m2": 0.75, "asymmetry": 0.21, "isotope": "45Sc", "quadrupole_coupling_size_MHz": 3.99, "highest_NQR_line_MHz": 0.851}, "Au1": {"Vzz_1e21_V_per_m2": -1.28, "asymmetry": 0.49, "Vzz_axis": "along c", "isotope": "197Au", "quadrupole_coupling_size_MHz": 17.0, "highest_NQR_line_MHz": 8.82}, "Au2": {"Vzz_1e21_V_per_m2": 2.48, "asymmetry": 0.06, "Vzz_axis": "along c", "isotope": "197Au", "quadrupole_coupling_size_MHz": 32.8, "highest_NQR_line_MHz": 16.4}, "Au3": {"Vzz_1e21_V_per_m2": -3.37, "asymmetry": 0.14, "Vzz_axis": "along a", "isotope": "197Au", "quadrupole_coupling_size_MHz": 44.6, "highest_NQR_line_MHz": 22.4}, "In": {"Vzz_1e21_V_per_m2": 2.22, "asymmetry": 0.01, "isotope": "115In", "quadrupole_coupling_size_MHz": 41.4, "highest_NQR_line_MHz": 6.91}}}, "ground_state": {"method": "r²SCAN", "program": "dft", "energy_above_hull_meV_per_atom": 14, "magnetic_order": "none"}, "notes_on_the_results": {"notes": ["At Au1, a coarser mesh of k-points changes the gradient by 20%.", "At Au2, a coarser mesh of k-points changes the gradient by 14%.", "At Au3, a coarser mesh of k-points changes the gradient by 5%.", "By Löwdin's projections in the DFT code, Au1's d orbitals hold 9.59 electrons, and dxy + dx²−y² − (dxz + dyz)/2 − dz² is −0.01, with z along the axis of Vzz; Au2's d orbitals hold 9.59 electrons, and dxy + dx²−y² − (dxz + dyz)/2 − dz² is 0.00, with z along the axis of Vzz; Au3's d orbitals hold 9.59 electrons, and dxy + dx²−y² − (dxz + dyz)/2 − dz² is 0.00, with z along the axis of Vzz. These counts move charge from anions to cations, so they compare only between sites with like neighbours, and to about 0.03 electron. A positive imbalance makes Vzz more positive, but uneven p orbitals, which aren't counted, often outweigh it.", "The gradient at Au1, Au2 and Au3 is less sure than the known error says. Those of linear gold(I) were 11 to 38% too small, and those of square-planar gold(III) up to 1.9 mm/s off, most of all where the measured one is near zero.", "At Sc1, Sc2 and In, a coarser mesh of k-points may change the gradient by up to a quarter, or by 0.04 × 10²¹ V/m² where it is small.", "Where the asymmetry is near 1, Vzz's sign and axis say little."]}, "run_times": {"this_property": ["r²SCAN single point with electric field gradients (12 atoms, 960 k-points): 1.8 min on 4 vCPUs (Intel Xeon).", "r²SCAN single point with electric field gradients on a coarser k-mesh as a check (12 atoms, 432 k-points): 30 s on 4 vCPUs (Intel Xeon).", "r²SCAN single point (12 atoms, 432 k-points): 16 s on 16 vCPUs (AMD EPYC).", "Together these used 13 vCPU-minutes."]}}